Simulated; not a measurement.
{"material": "amorphous Si₆₀B₂₂Al₁₃Zr₅ oxide", "family": "silicate glasses and oxynitrides", "design": {"base": "Si", "second": "Al", "second_percent": 13, "third": "B", "third_percent": 22, "fourth": "Zr", "fourth_percent": 5, "nitrogen": 0}, "nominal_atomic_percent": {"Al": 4.6, "B": 7.79, "O": 64.6, "Si": 21.24, "Zr": 1.77}, "method": "The learned potential PET-MAD-S 1.6 cooled 6 melts of about 99 atoms (starting temperature 4200 to 4500 K) at 120 K/ps, with its pressure corrected to DFT's, to 45% of their starting temperature, and then to 300 K in a few ps. r²SCAN+rVV10 then relaxed each glass's atoms and volume at 0 K. Springs kept the hot anions from pairing. So fast a quench leaves more disorder than a real glass has, and the composition may really crystallise or unmix. VASP then calculated the cells in r²SCAN+rVV10 at one k-point, without spin. A cell counts as relaxed if no force is over 0.15 eV/Å. A learned potential proposes how the ions follow a strain or a field, and directions in which it slides are pinned. That can leave one cell's modulus a fifth too high. The moduli are Voigt's averages, an upper bound. Neighbours are counted within 1.32 times the cation's usual distance to its three nearest anions, and their means are over the cations. The mean bond length averages each kind of bond's median. The formation energy is from the elements' crystals and molecules, whose runs had their own cutoff and k-meshes, with no correction. The electrons' responses are plain r²SCAN's. The spectrum is of independent electrons on a finer mesh, with the empty bands raised by HSE06's shift. Tauc's line is fitted where α is 30,000 to 100,000 per cm, and no gap is given where it ends well below the cells' lowest transitions. The index is at 633 nm, from ε∞ in a finite field, with that spectrum's dispersion.", "check_against_measurements": {"summary": "Against measurements on dense films and bulk glasses of oxides and oxynitrides, this method's mean error, and its root-mean-square error in a change, were: density 1% low and 5% (45 cases); Young's modulus 18% low and 21% (29 cases); index 1% high and 3% (34 cases); dielectric constant κ 3% low and 37% (76 cases); Tauc gap 13% low and 23% (31 cases, and 1 with no value). Over amorphous materials of all sorts, they were 1% high and 2% for 50 bond lengths, and 1% high and 13% for 53 coordination numbers. No formation energy or thermal conductivity was compared.", "properties": {"density": {"bar": "met", "least_change_taken_as_resolved": "12%"}, "Young's modulus": {"bar": "missed, with an error in a change of 21% (23% among films), against a bar of 11% and 64% for predicting no change", "least_change_taken_as_resolved": "26%"}, "refractive index": {"bar": "missed, with an error in a change of 4.1% among films, against a bar of 3.5% and 19% for predicting no change", "least_change_taken_as_resolved": "7%"}, "dielectric constant κ": {"bar": "missed, with an error in a change of 37% (45% among films), against a bar of 15% and 90% for predicting no change", "least_change_taken_as_resolved": "57%"}, "Tauc gap": {"bar": "missed, with an error in a change of 23%, against a bar of 9% and 39% for predicting no change", "least_change_taken_as_resolved": "26%"}, "mean bond length": {"bar": "missed, with an error in a change of 2.7% among films, against a bar of 2% and 22% for predicting no change", "least_change_taken_as_resolved": "4%"}, "mean coordination number": {"bar": "missed, with an error in a change of 13% (15% among films), against a bar of 10% and 69% for predicting no change", "least_change_taken_as_resolved": "17%"}}}, "density_g_per_cm3": {"mean": 2.325, "standard_error": 0.06, "cells": 6}, "youngs_modulus_gpa": {"mean": 52.489, "standard_error": 4.494, "cells": 6}, "refractive_index": {"mean": 1.516, "standard_error": 0.014, "cells": 4}, "static_dielectric_constant": {"mean": 4.482, "standard_error": 0.198, "cells": 4}, "tauc_gap_ev": {"mean": 5.831, "standard_error": 0.155, "cells": 4}, "mean_coordination": {"mean": 3.852, "standard_error": 0.017, "cells": 6}, "mean_bond_length_angstrom": {"mean": 1.62, "standard_error": 0.004, "cells": 6}, "formation_energy_ev_per_atom": {"mean": -2.913, "standard_error": 0.012, "cells": 6}, "reuss_lower_bound_on_youngs_modulus_gpa": 45.049, "neighbours": {"Al": {"O": {"number": 4.107, "median_distance_angstrom": 1.742}}, "B": {"O": {"number": 3.0, "median_distance_angstrom": 1.367}}, "O": {"Al": {"number": 0.3, "median_distance_angstrom": 1.742}, "B": {"number": 0.36, "median_distance_angstrom": 1.367}, "Si": {"number": 1.313, "median_distance_angstrom": 1.617}, "Zr": {"number": 0.138, "median_distance_angstrom": 2.04}}, "Si": {"O": {"number": 3.992, "median_distance_angstrom": 1.617}}, "Zr": {"O": {"number": 5.3, "median_distance_angstrom": 2.04}}}, "spectrum": {"note": "Near and below the gap it includes the defect states that so fast a quench leaves.", "photon_energy_ev": [4.8, 5.3, 5.8, 6.3, 6.8, 7.3, 7.8, 8.3, 8.8], "epsilon_2": [0.0, 0.0, 0.001, 0.037, 0.1, 0.275, 0.444, 0.459, 0.592]}, "notes_on_the_results": {"remarks": ["HSE06's highest filled and lowest empty levels at Γ, which may be a defect's, lie 6.32, 5.81, 6.21, 5.18 eV apart in the cells. It puts the six levels on each side of the gap 1.24 eV further apart, on average, than r²SCAN does.", "Tauc's line is fitted to the cells' mean r²SCAN spectrum of independent electrons, raised by that much, where α is 30,000 to 100,000 cm⁻¹. α first reaches 10,000 cm⁻¹ at 6.60 eV and 100,000 cm⁻¹ at 7.80 eV.", "The cells' own indices are 1.515, 1.515, 1.550, 1.482, and those cells' mean density is 2.374 g/cm³."]}, "run_times": ["melt and quench on the learned potential PET-MAD-S 1.6 (with VASP's single points, to correct its pressure), 6 runs (96 to 101 atoms): 5,942 to 6,387 s each on 4 vCPUs (AMD EPYC).", "r²SCAN+rVV10 relaxation in VASP, 6 runs (96 to 101 atoms): 366 to 1,446 s each on 16 vCPUs (AMD EPYC).", "r²SCAN response to a field in VASP, 4 runs (96 to 99 atoms): 1,230 to 1,952 s each on 16 vCPUs (AMD EPYC).", "r²SCAN+rVV10 force constants in VASP, 4 runs (96 to 99 atoms): 457 to 1,535 s each on 16 vCPUs (AMD EPYC).", "r²SCAN+rVV10 elastic constants in VASP, 6 runs (96 to 101 atoms): 816 to 1,838 s each on 16 vCPUs (AMD EPYC).", "HSE06 levels in VASP, 4 runs (96 to 99 atoms): 156 to 207 s each on 16 vCPUs (AMD EPYC, Intel Xeon).", "r²SCAN optical spectrum in VASP, 4 runs (96 to 99 atoms): 546 to 682 s each on 16 vCPUs (AMD EPYC).", "r²SCAN response to a field in VASP (again, by damped steps, as the Born charges had missed their sum rule) (96 atoms): 2,025 s on 16 vCPUs (AMD EPYC)."]}